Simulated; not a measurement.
{"formula": "CrOF", "space_group": "Pmmn", "property": "magnetic ground state among collinear orders", "method": {"name": "r²SCAN+U+rVV10 (U = 1 eV on Cr)", "program": "dft", "known_error": "On oxides and halides with a U in our tests, it told rightly whether a magnet has a net moment or is an antiferromagnet in 158 of 184, missed measured ordered moments by 0.3 μB on average, and gave an order to 10 of 11 that really have none. Its competing phases and elements may have used any of our builds. Put on one zero, their energies agreed within 0.13 meV per atom in nine of ten, but about one magnetic run in fifty ended in another state."}, "notes": ["The moments are spins alone, and a site's is that within a sphere whose radius is about 0.4 of its atom's shortest bond.", "In our tests on oxides, the gap in r²SCAN with a U missed measured ones by 0.5 eV on average, and was about as often too wide as too narrow."], "caution": "Some of these results are doubtful; see the notes after them.", "values": {"magnetic_order": "antiferromagnetic", "kind_of_order_is_decided_in_this_method": true, "net_moment_μB_per_formula_unit": 0.0, "site_moments_μB": {"Cr": [2.45, -2.45], "F": [0.03, -0.03]}, "list_of_orders": [{"order": "the ground state's order (spins opposed in none of the Cr–Cr pairs at 2.99 Å, none at 3.88 Å and all at 4.54 Å)", "energy_meV_per_magnetic_atom": -0.9}, {"order": "parallel spins", "energy_meV_per_magnetic_atom": 0}, {"order": "spins opposed in 1/3 of the Cr–Cr pairs at 2.99 Å, none at 3.88 Å and 3/4 at 4.54 Å", "energy_meV_per_magnetic_atom": 7.8}, {"order": "spins opposed in 2/3 of the Cr–Cr pairs at 2.99 Å, none at 3.88 Å and all at 4.54 Å", "energy_meV_per_magnetic_atom": 14.6}, {"order": "spins opposed in 1/3 of the Cr–Cr pairs at 2.99 Å, all at 3.88 Å and half at 4.54 Å", "energy_meV_per_magnetic_atom": 23}]}, "structure": {"origin_choice": 2, "cell": {"a": 2.993, "b": 3.878, "c": 5.535}, "sites": [["Cr", "2a", 0.25, 0.25, 0.1555], ["O", "2b", 0.25, 0.75, 0.0819], ["F", "2b", 0.25, 0.75, 0.6213]], "relaxed_in": "r²SCAN+U+rVV10 (U = 1 eV on Cr)", "starting_structure": "a calculated one from the Materials Project"}, "ground_state": {"method": "r²SCAN+U+rVV10", "program": "dft", "energy_above_hull_meV_per_atom": 43}, "notes_on_the_results": {"notes": ["By their coarse meshes of k-points, the list's energies can be several meV off.", "An estimate puts this formula's other structure higher. It rests on a stored DFT result in the DFT code's r²SCAN+U, shifted by a fit to the scale of the DFT code's r²SCAN+U+rVV10. Only the shift depends on a structure that a learned potential relaxed.", "Spins are parallel out to 3.88 Å, and opposed in all of the Cr–Cr pairs at 4.53 Å and in none at 4.90 Å. The spins form (001) layers 1.7 to 3.8 Å apart, two up and two down. The pairs that O bridges at over 140° are Cr–O–Cr at 3.88 Å (156°), all parallel.", "This is the lowest state found from 12 collinear starts. The list's distances and energies, per Cr, are from rougher runs with fewer k-points, on the structure relaxed from parallel spins. With the two compared states relaxed and with the full k-points, this state lies 0.9 meV per Cr below parallel spins. The list leaves out further states, from +15.5 up."]}}